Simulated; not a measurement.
{"formula": "PdBi", "space_group": "P2_1/c", "property": "electric field gradients and quadrupole couplings", "method": {"name": "r²SCAN", "program": "our DFT code", "known_error": "In our tests on 74 crystals, 83 quadrupole couplings of various elements lay typically 10% from the measured ones, and within 25% four times in five, though small ones can be far off."}, "notes": ["The gradients are for atoms at rest. Vzz is the tensor's principal value of largest size. A coupling is the size of eQVzz/h, for the isotope's tabulated quadrupole moment Q (Stone, IAEA, INDC(NDS)-0833, 2021, and for Bi arXiv:2503.19488). A site's number counts its element's sites in the structure's order. The gradients are calculated with harder PAW data than usual, which can change the gradients at elements other than Bi by about a tenth.", "Spin–orbit coupling is left out, which can move the gradients at and beside Bi. In our tests it moved some heavy elements' by next to nothing, and Bi's in Bi₂Se₃ by over half.", "The remaining notes are on the crystal's structure and ground state.", "A real form can lie above another if it is made at high pressure or temperature. DFT can also misrank two forms, as r²SCAN puts rutile above anatase, and hcp Co above bcc."], "caution": "Some of these results are doubtful; see the notes after them.", "structure": {"cell": {"a": 5.65, "b": 10.792, "c": 5.708, "beta": 100.09}, "sites": [["Pd", "4e", 0.1, 0.0813, 0.34], ["Pd", "4e", 0.3306, 0.5902, 0.5667], ["Bi", "4e", 0.1483, 0.1424, 0.8555], ["Bi", "4e", 0.3816, 0.6393, 0.0877]], "relaxed_in": "r²SCAN", "starting_structure": "a calculated one from the Materials Project"}, "values": {"sites": {"Pd1": {"Vzz_1e21_V_per_m2": -2.27, "asymmetry": 0.67, "isotope": "105Pd", "quadrupole_coupling_size_MHz": 36.3, "highest_NQR_line_MHz": 10.1}, "Pd2": {"Vzz_1e21_V_per_m2": 1.82, "asymmetry": 0.85, "isotope": "105Pd", "quadrupole_coupling_size_MHz": 29.0, "highest_NQR_line_MHz": 7.86}, "Bi1": {"Vzz_1e21_V_per_m2": -10.5, "asymmetry": 0.98, "isotope": "209Bi", "quadrupole_coupling_size_MHz": 108, "highest_NQR_line_MHz": 16.4}, "Bi2": {"Vzz_1e21_V_per_m2": -18.5, "asymmetry": 0.28, "Vzz_axis": "at 32° to its shortest bond (to Pd)", "isotope": "209Bi", "quadrupole_coupling_size_MHz": 189, "highest_NQR_line_MHz": 31.3}}}, "ground_state": {"method": "r²SCAN", "program": "our DFT code", "energy_above_hull_meV_per_atom": 37, "magnetic_order": "none"}, "notes_on_the_results": {"notes": ["At Bi1, a coarser mesh of k-points changes the gradient by 8%.", "By Löwdin's projections, Bi1's p orbital along the axis of Vzz holds 1.07 electrons, and the two across it 1.02 each on average; Bi2's p orbital along the axis of Vzz holds 1.07 electrons, and the two across it 1.00 each on average. These counts move charge from anions to cations, so they compare only between sites with like neighbours, and to about 0.03 electron. In our tests an imbalance of under 0.2 electron followed the gradient poorly.", "The gradient at Pd1 and Pd2 is what is left of large parts that cancel. In our repeats of gradients over 0.3 × 10²¹ V/m² that passed our other checks, our DFT code's and VASP's sizes differed by over a quarter at 3 of 36 sites of Pd and 12 of 55 of Pt.", "At Pd1 and Pd2, a coarser mesh of k-points may change the gradient by up to a quarter, or by 0.04 × 10²¹ V/m² where it is small.", "Where the asymmetry is near 1, Vzz's sign and axis say little.", "The remaining notes are on the crystal's structure and ground state.", "The crystal's relaxation began in space group P2_1 with 16 atoms in the primitive cell, and ended within 0.03 Å of the higher symmetry of space group P2_1/c.", "The crystal lies 37 meV per atom above another structure of this formula, a measured one (COD 9004224) in space group P6_3/mmc."]}, "run_times": {"this_property": ["Our DFT code, r²SCAN single point with electric field gradients, 2 runs (16 atoms, 800 eV cutoff): 1.9 min (270 k-points) and 4.3 min (576 k-points) on 16 vCPUs (AMD EPYC).", "Our DFT code, r²SCAN single point (16 atoms, 270 k-points): 55 s on 16 vCPUs (AMD EPYC).", "Together these used 1.9 vCPU-hours."]}}